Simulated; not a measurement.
{"formula": "La2Y2Si2O", "space_group": "I4/mmm", "property": "electric field gradients and quadrupole couplings", "method": {"name": "r²SCAN", "program": "dft", "known_error": "In our tests on 74 crystals, none a known magnet or with a U, 83 quadrupole couplings lay typically 10% from the measured ones, but small ones can be far off, and in four salts with nearly degenerate d orbitals Fe's Mössbauer splittings were mostly 1.6 to 3 times too large."}, "notes": ["The gradients are for atoms at rest. Vzz is the tensor's principal value of largest size. A coupling is the size of eQVzz/h, for the isotope's tabulated quadrupole moment Q (Stone, IAEA, INDC(NDS)-0833, 2021).", "The gradients are those of the magnetic state, whose order, uneven filling of the orbitals or slight distortion can give a site a gradient or an asymmetry that the structure's symmetry forbids. Where it makes a site's atoms differ, the largest is given. An NQR line leaves out the hyperfine field of that order, which would split it.", "The remaining notes are on the crystal's structure and ground state.", "r²SCAN can give a metal moments that are too large, or that the real one lacks, and can choose the wrong order."], "caution": "Some of these results are doubtful; see the notes after them.", "values": {"sites": {"La": {"Vzz_1e21_V_per_m2": 3.99, "asymmetry": 0.0, "Vzz_axis": "along c (along its bonds to O and Si)", "isotope": "139La", "quadrupole_coupling_size_MHz": 19.9, "highest_NQR_line_MHz": 4.26}, "Y": {"Vzz_1e21_V_per_m2": -7.84, "asymmetry": 0.25}, "Si": {"Vzz_1e21_V_per_m2": -0.82, "asymmetry": 0.0}, "O": {"Vzz_1e21_V_per_m2": 3.5, "asymmetry": 0.0, "isotope": "17O", "quadrupole_coupling_size_MHz": 2.17, "highest_NQR_line_MHz": 0.65}}}, "structure": {"cell": {"a": 4.542, "c": 16.468}, "sites": [["La", "4e", 0, 0, 0.1777], ["Y", "4c", 0, 0.5, 0], ["Si", "4e", 0, 0, 0.3737], ["O", "2a", 0, 0, 0]], "relaxed_in": "r²SCAN", "starting_structure": "a guess, made by putting other elements into another crystal's structure, and relaxing or resizing it with learned potentials"}, "ground_state": {"method": "r²SCAN", "program": "dft", "energy_above_hull_meV_per_atom": 0, "magnetic_order": "ferromagnetic"}, "notes_on_the_results": {"notes": ["At Y, Si and O, a coarser mesh of k-points may change the gradient by up to a quarter, or by 0.04 × 10²¹ V/m² where it is small."]}, "run_times": {"this_property": ["r²SCAN single point with electric field gradients, 2 runs (7 atoms, spin-polarised): 28 s (1,125 k-points) and 40 s (2,352 k-points) on 16 vCPUs (AMD EPYC)."]}}